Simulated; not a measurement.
{"formula": "SiC", "space_group": "P6_3mc", "property": "point defect", "of": {"defect": "interstitial C"}, "method": {"name": "HSE06 supercell at one k-point, with the atoms relaxed from where r²SCAN left them after a search in PBEsol, and corrected for its size, with r²SCAN's changes of energy in a larger supercell of 156 atoms", "program": "VASP 6.6.1, with our DFT code for the band gap and the permittivities, and pydefect 0.10.1 for the correction", "known_error": "This sort of defect wasn't checked systematically, but donors' levels deeper than 0.1 eV were 0.3 eV from measured ones on average, and anion vacancies' 0.5 eV; those tests had no larger supercell and no relaxation in the hybrid."}, "notes": ["Charges from +4 to −2 were calculated, in a supercell of 64 atoms whose images lie 9.6 Å apart. There, at one mean-value k-point, away from Γ, VASP relaxed 26 defect structures with PBEsol, and then, with r²SCAN, the best at each charge that the defect held. A relaxation stops, often at its first step in the second functional, once it is predicted to gain under 4 meV more in the first or 8 meV in the second, and that gain is counted. One that runs out of steps may have up to 50 meV left. The size correction (after Kumagai and Oba) uses a static permittivity of 9.6 to 10.7 by axis.", "Each charge's spin was chosen in PBEsol, at a k-point that splits degenerate levels, so a higher one may be the true one. Only the nearest neighbours are listed, so longer bonds may be left out.", "The remaining notes are on the crystal's structure and ground state.", "The gap in r²SCAN is typically 20 to 30% too narrow, by our tests."], "caution": "Some of these results are doubtful; see the notes after them.", "values": {"host_band_gap_eV": 3.16, "stable_charges": [2, 1, 0, -1, -2], "transition_levels": [{"charges": "+2/+1", "above_valence_band_eV": 0.77, "below_conduction_band_eV": 2.39}, {"charges": "+1/0", "above_valence_band_eV": 1.43, "below_conduction_band_eV": 1.73}, {"charges": "0/-1", "above_valence_band_eV": 2.6, "below_conduction_band_eV": 0.56}, {"charges": "-1/-2", "above_valence_band_eV": 2.89, "below_conduction_band_eV": 0.27}], "capture_of_a_carrier": {"charge_before": 1, "captures": "electron", "zero_phonon_line_eV": 1.73, "relaxation_energy_eV": 0.5, "mean_phonon_energy_meV": 112, "huang_rhys_factor": 4.4, "classical_barrier_to_nonradiative_capture_eV": 0.76, "emission_peak_if_radiative_eV": 1.23, "emission_width_at_300_K_eV": 0.56}}, "structure": {"cell": {"a": 3.075, "c": 5.048}, "sites": [["Si", "2b", "1/3", "2/3", 0], ["C", "2b", "1/3", "2/3", 0.3758]], "relaxed_in": "r²SCAN", "starting_structure": "a measured one from the Crystallography Open Database"}, "ground_state": {"method": "r²SCAN", "program": "our DFT code", "energy_above_hull_meV_per_atom": 0, "magnetic_order": "none"}, "notes_on_the_results": {"notes": ["VASP then relaxed the perfect cell and seven of the defect's structures in HSE06, on the same lattice. The perfect cell's atoms hardly moved. The valence-band top is the perfect cell's highest level, moved by r²SCAN's step from its k-point to the true top, and the gap of 3.2 eV is HSE06's by our DFT code.", "With r²SCAN, VASP also relaxed the states that are stable or nearly so in a larger supercell, of 156 atoms whose images lie 12.2 Å apart, and corrected them likewise. That changed their energies by −0.12 eV at +2, −0.05 eV at +1, −0.01 eV at 0, +0.08 eV at −1 and +0.16 eV at −2. HSE06 wasn't run in that cell, and its energies at those charges are given the same changes.", "As the Fermi level rises through the gap, the defect's charge goes from +2 to +1, then 0, then −1, then −2. (+2/+1) lies 0.77 eV above the valence-band top and 2.39 eV below the conduction-band bottom. (+1/0) lies 1.43 eV above the valence-band top and 1.73 eV below the conduction-band bottom. (0/−1) lies 2.60 eV above the valence-band top and 0.56 eV below the conduction-band bottom. (−1/−2) lies 2.89 eV above the valence-band top and 0.27 eV below the conduction-band bottom.", "Counting from the valence-band top, the study from r²SCAN's energies, in the same gap, has (+2/+1) at 0.85 eV; (+1/0) at 1.48 eV; (0/−1) at 2.79 eV; (−1/−2) at 2.98 eV.", "At a charge of +2, it has 1 C at 1.27 Å. At a charge of +1, with one unpaired electron and 66% of the atoms' spin on two C, it has 1 C at 1.31 Å. At a charge of 0, with two unpaired electrons and 68% of the atoms' spin on two C, it has 1 C at 1.36 Å. At a charge of −1, with one unpaired electron and 65% of the atoms' spin on two C, it has 1 C at 1.43 Å, and one C atom has moved 0.8 Å away from it. At a charge of −2, it has 1 C at 1.51 Å and 1 Si at 1.73 Å, and one C atom has moved 0.8 Å away from it.", "The defect's own relaxation in HSE06 gained 0.02 eV at +4, 0.00 eV at +3, 0.02 eV at +2, 0.01 eV at +1, 0.00 eV at 0, 0.00 eV at −1 and 0.00 eV at −2.", "At a charge of +1 the defect can capture an electron from the conduction-band bottom, which frees 1.73 eV. The atoms then move, by 0.9 amu^½ Å in mass-weighted distance, and give 0.50 eV to phonons, so the emission peaks at 1.23 eV. Of that relaxation, 0.11 eV is the correction for the cell's size, mostly for the ions' polarisation beyond it. The motion and its forces are only those within the cell. By the forces that set off that motion, the phonons' mean energy is 112 meV, and so the Huang–Rhys factor is 4.4. That makes the band 0.56 eV wide at half its height in the cold, and 0.56 eV at 300 K. The two states' parabolas cross 0.76 eV up, which is the classical barrier to capture without light. Any error in HSE06's gap passes into these energies. Stiff modes rule the phonons' mean energy, so the Huang–Rhys factor is a lower bound. In our one test, HSE06 put the emission of C in GaN 0.6 eV too low.", "That near the conduction-band bottom, and at so high a charge, (−1/−2) may not lie in the gap at all, given the error of the correction for the cell's size.", "HSE06 often makes so wide a gap too narrow, by a few tenths of an eV or, in the widest, by over 2 eV, so levels may lie further from one edge or both than is given, and one just inside the true gap may be missed.", "Another form of this crystal is 4 meV per atom lower, so this one may be unstable to a distortion that this supercell can't hold.", "The remaining notes are on the crystal's structure and ground state.", "Another structure of this formula is level with the crystal within the error of its estimate. The estimate rests on a stored DFT result in VASP's r²SCAN, shifted by a fit to the scale of our DFT code's r²SCAN. Only the shift depends on a structure that a learned potential relaxed."]}, "run_times": {"this_property": ["Our DFT code, r²SCAN single point (4 atoms, 320 k-points): 3 s on 4 vCPUs (AMD EPYC).", "Our DFT code, HSE06 single point with band energies (4 atoms, 320 k-points, bands at 1 k-point): 7 s on 16 vCPUs (AMD EPYC).", "Our DFT code, r²SCAN single point with band energies (4 atoms, 600 k-points, bands at 4 k-points): 3 s on 4 vCPUs (AMD EPYC).", "Our DFT code, r²SCAN DFPT Γ-point phonons, permittivity and Born charges with their ground state (4 atoms, 320 k-points, 320-point k-mesh for the density and further k-points of its own for the field's response): 12 s on 4 vCPUs (AMD EPYC).", "pydefect, finite-size charge corrections, 37 runs: 1 to 3 s each on 4 vCPUs, summing to 76 s.", "Its runs, timed or not, include those on the perfect crystal, and the semilocal search for the defect's structures."]}}